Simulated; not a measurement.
{"formula": "K2Li3GaO4", "space_group": "P2_1/c", "property": "refractive index and optical absorption", "method": {"name": "r²SCAN by independent particles, moved to HSE06's gap, without excitons, local fields, phonons or spin–orbit coupling", "program": "dft", "known_error": "In our tests on 54 crystals with direct gaps over 1.2 eV, it missed the refractive index measured below the gap by 3% on average, while Abbe numbers were about a quarter too high, and absorption near the edge was often only half the measured."}, "notes": ["The remaining notes are on the crystal's structure and ground state.", "The gap in r²SCAN is typically 20 to 30% too narrow, by our tests."], "structure": {"cell": {"a": 5.513, "b": 8.754, "c": 10.902, "beta": 111.55}, "sites": [["K", "4e", 0.2031, 0.0076, 0.3612], ["K", "4e", 0.2192, 0.2254, 0.6077], ["Li", "4e", 0.1185, 0.738, 0.7013], ["Li", "4e", 0.1269, 0.009, 0.9297], ["Li", "4e", 0.4068, 0.5363, 0.2968], ["Ga", "4e", 0.3983, 0.7112, 0.5634], ["O", "4e", 0.2425, 0.5509, 0.6233], ["O", "4e", 0.2466, 0.1773, 0.8572], ["O", "4e", 0.2673, 0.6895, 0.3809], ["O", "4e", 0.2818, 0.6089, 0.1146]], "relaxed_in": "r²SCAN", "starting_structure": "a calculated one from the Materials Project"}, "values": {"refractive_index_at_long_wavelengths": 1.67, "electronic_permittivity": 2.79, "refractive_index_at_589_nm": 1.69, "refractive_index_at_589_nm_by_polarisation": {"at 31° from c": 1.68, "at 52° from a": 1.69, "along b": 1.69}, "birefringence_at_long_wavelengths": 0.011, "birefringence_at_589_nm": 0.012, "abbe_number": 46, "onset_of_direct_absorption_at_1_per_μm_eV": 5.42, "onset_above_band_gap_eV": 0.08, "onset_of_direct_absorption_at_10_per_μm_eV": 6.02, "direct_absorption_at_589_nm_per_μm": 0, "efficiency_of_an_ideal_solar_cell_0.5_μm_thick_by_direct_absorption_percent": 0.0}, "ground_state": {"method": "r²SCAN", "program": "dft", "energy_above_hull_meV_per_atom": 0, "magnetic_order": "none"}, "notes_on_the_results": {"notes": ["Every transition is moved up by 0.99 eV, which makes the least direct gap 5.35 eV, as in HSE06. That is also its band gap.", "The transition across r²SCAN's least direct gap, at Γ, is weak: its Kane energy 2|p|²/m is 0.85 eV, as a mean over polarisations. The first transition at that point whose mean Kane energy is 1 eV or more lies 0.08 eV higher.", "Some polarisation reaches 1 per μm at 5.37 eV, and at 5.53 eV all of them do, a spread of 0.16 eV. The first polarisation lies nearly perpendicular to the ab plane and the last along b, 90° apart.", "Up to 12 eV, the mean ε₂, smoothed, has a peak of 3.1 at 9.3 eV.", "The onsets share the error of HSE06's gap. In our tests on crystals other than halides to which it gave 4 to 6 eV, HSE06 missed 14 measured band gaps by 0.4 eV on average, nearly always too narrow, and 28 edges of absorption by as much, either way."]}, "run_times": {"this_property": ["HSE06 single point with band energies (40 atoms, 18 k-points, bands at 6 k-points): 40 s on 16 vCPUs (AMD EPYC).", "r²SCAN single point with independent-particle optics, 2 runs (40 atoms, 40 k-points): 19 s (1 k-point for the optics, 66 empty bands) and 8.3 min (110 empty bands) on 16 vCPUs (AMD EPYC).", "Together these used 2.5 vCPU-hours."]}}